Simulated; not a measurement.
{"material": "amorphous SiO₂/largely crystalline HfO₂ with an oxide layer of 75% Ag and 25% Ti", "family": "dipole layers between amorphous silica and largely crystalline hafnia", "design": {"dopant": "Ag", "codopant": "Ti", "share": 25}, "added_cations_1e14_per_cm2": {"Ag": 5.44, "Ti": 1.81}, "method": "Learned potentials made this structure. NEP89 quenched the two films, and PET-MAD relaxed them, and then, with every mass set to 25 u, melted the middle of the stack at 5000 K, held it at 3200 K for 4.5 ps, cooled it to 1400 K in 9 ps and then to 100 K, and relaxed it. r²SCAN at 500 eV (PAW, Γ point, dipole correction) then relaxed it for up to 12 steps, towards 0.12 eV/Å. Atoms tagged 0 stayed where the potentials put them, and those tagged 2 moved as one body. The undoped stacks' and crystalline oxides' values were calculated beforehand in the DFT code, with the same PAW files. A threshold shift is the vacuum step of a blank, which is the same stack with a layer of HfO₂, less this stack's.", "check_against_measurements": "This method missed its check: for six elements, differences between mean shifts were 0.32 V off, where 0.25 was allowed and predicting no change gives 0.44. That supports a large change's direction, and not its size. The other quantities are unchecked. No measured shift was compared for Ag. Measured with Ti alone, in other stacks: about +0.25 V for 1 nm of its oxide (Maeng et al., Applied Physics Letters 96, 082905, 2010).", "limits": "There is no silicon channel, gate metal or fixed charge, and the layer was put at the interface by hand. The potentials have no explicit long-range electrostatics. PET-MAD's energies favour large dipoles more than r²SCAN's do, so it probably exaggerates differences between layers. The slab's free faces can set its gap. The melt's height is fixed by an assumed volume for each oxide, which the added thickness mostly repeats.", "note": "This is one small glass. Its step scatters from glass to glass by 0.6 to 1.2 V, depending on the layer, so only the mean of many is a prediction. A state's shares are as the DFT code divides it among the atoms, and another division would give other shares.", "zero_of_the_shifts": "The blank only adds HfO₂ to HfO₂, which should shift nothing, yet its vacuum step lies 0.26 ± 0.05 V from that of the stack with no layer, for an unknown cause. So the zero of these shifts is unsure by about that much, and those from the blank were mostly more negative than the measured ones.", "threshold_shift_of_all_cells_V": {"mean": -0.882, "standard_error": 0.079, "cells": 122, "mean_from_the_stack_with_no_layer": -0.603}, "r2SCAN": {"vacuum_step_hafnia_less_silica_eV": -0.507, "slab_gap_eV": 2.384, "highest_filled_state_shares": {"O": 0.37, "Si": 0.0, "Hf": 0.03, "Ti": 0.02, "Ag": 0.58}, "lowest_empty_state_shares": {"O": 0.46, "Si": 0.06, "Hf": 0.01, "Ti": 0.02, "Ag": 0.44}, "threshold_shift_V": -0.783, "largest_force_left_eV_per_angstrom": 0.102, "dopants": {"Ag": {"effective_coordination_number": 2.75, "oxygen_bond_angstrom": 2.231, "share_of_its_oxygens_on_Si": 0.18, "share_of_its_oxygens_on_Hf": 0.76}, "Ti": {"effective_coordination_number": 4.14, "oxygen_bond_angstrom": 1.886, "share_of_its_oxygens_on_Si": 0.0, "share_of_its_oxygens_on_Hf": 0.9}}, "Si_O_Si_bridges": 47, "oxygens_on_one_Si": 2, "O_O_bonds": 0}, "structure_from_the_learned_potentials": {"cell_angstrom": [10.5, 10.5, 29.0], "elements": "O O O Si O Si Si Si Si O O O Si O O Si O O Si O Si O O Si O Si O Si O Si O O O O O Si O O Si O Si O O O O O O Si O O O O O O O Si O Si Si Si Si O Si O O O O O Si O O O O Hf O Hf Hf O O O O O O O O O Hf Hf O O O Hf O Hf O O O O Hf O Hf O O O Hf O Hf Hf O O O O Hf Hf Hf O Hf Hf O Hf O O O Hf Hf Hf O O O Hf O Hf O O O O O O O O Hf O O O Ti Ag O Ti O O Ag Ag Ag Ag O O Ag O O", "tags": "101001111001011111000011000010001111110101010010000100011110101101010100221221221222211121211122222122112111212212211112111122121221112121111222111111111111111", "positions_angstrom": [[3.031, 5.424, 10.204], [8.64, 5.703, 7.722], [2.187, 9.767, 9.323], [5.654, 4.928, 6.912], [6.681, 10.021, 9.021], [5.936, 0.927, 9.276], [0.733, 4.114, 11.988], [2.008, 6.941, 12.246], [1.754, 4.892, 9.431], [6.353, 4.644, 8.358], [8.553, 8.902, 7.603], [1.282, 2.669, 12.456], [1.719, 0.686, 8.703], [8.102, 1.05, 12.182], [8.287, 6.24, 12.084], [9.102, 10.372, 11.627], [4.582, 0.655, 10.131], [0.12, 0.285, 12.032], [2.967, 1.622, 6.134], [2.766, 3.223, 5.823], [8.082, 9.222, 9.101], [2.188, 3.916, 8.192], [7.872, 7.835, 9.933], [1.367, 1.277, 11.635], [8.873, 7.211, 5.575], [7.969, 4.474, 8.569], [9.904, 9.843, 5.563], [2.728, 4.519, 6.776], [9.682, 4.139, 12.438], [0.227, 0.651, 6.104], [0.451, 7.987, 6.944], [4.494, 1.259, 5.64], [7.151, 3.638, 12.184], [9.062, 10.171, 10.004], [8.333, 4.552, 10.107], [2.713, 8.268, 9.597], [1.363, 1.541, 10.029], [6.179, 7.528, 11.944], [8.563, 2.838, 6.181], [2.813, 0.708, 12.097], [8.208, 5.837, 6.151], [6.791, 1.994, 10.168], [2.876, 1.287, 7.728], [5.437, 1.619, 12.38], [8.455, 3.114, 7.794], [5.592, 3.574, 6.047], [1.628, 5.357, 12.504], [9.53, 8.482, 6.39], [0.432, 0.506, 7.719], [6.58, 5.996, 6.104], [1.726, 0.815, 5.441], [1.757, 7.697, 10.814], [4.114, 5.325, 7.038], [0.811, 6.047, 8.73], [7.326, 1.817, 5.765], [7.746, 7.661, 11.542], [4.772, 9.606, 12.349], [4.372, 0.55, 11.752], [4.696, 8.117, 11.736], [1.43, 6.865, 7.478], [6.892, 2.073, 11.8], [1.761, 5.754, 6.327], [8.355, 4.658, 11.726], [0.693, 4.136, 10.382], [8.563, 4.352, 5.495], [3.661, 7.116, 12.526], [5.712, 1.647, 7.879], [4.234, 8.224, 10.19], [5.797, 2.002, 6.308], [8.517, 8.94, 12.222], [2.737, 7.598, 8.109], [9.898, 2.016, 5.8], [8.125, 3.121, 21.745], [9.599, 10.12, 23.13], [0.698, 3.269, 17.454], [9.6, 3.12, 23.13], [1.761, 8.37, 22.027], [4.036, 4.227, 19.385], [0.394, 4.868, 23.497], [2.874, 6.62, 21.742], [1.187, 7.661, 13.402], [5.595, 6.622, 21.548], [8.453, 1.371, 23.558], [3.202, 4.87, 23.556], [8.123, 6.623, 21.746], [2.269, 0.888, 17.127], [5.187, 2.669, 19.522], [2.476, 10.308, 18.925], [0.394, 8.37, 23.5], [0.505, 6.377, 17.303], [5.594, 10.12, 21.549], [5.868, 9.98, 19.153], [3.133, 6.658, 18.58], [4.66, 6.022, 19.706], [0.348, 3.119, 21.542], [5.642, 1.37, 23.505], [2.876, 3.12, 21.741], [8.454, 8.372, 23.559], [4.348, 3.119, 23.132], [1.812, 8.506, 19.895], [7.012, 1.371, 22.034], [3.201, 1.371, 23.555], [0.536, 10.055, 18.153], [4.652, 5.262, 16.398], [7.013, 4.871, 22.032], [8.103, 3.462, 16.51], [7.834, 6.484, 19.104], [7.825, 1.768, 17.723], [0.345, 10.119, 21.543], [4.262, 0.923, 19.382], [0.346, 6.62, 21.543], [8.455, 4.873, 23.557], [7.475, 6.972, 15.452], [7.01, 8.371, 22.035], [1.764, 4.868, 22.027], [1.593, 1.514, 19.815], [4.241, 7.378, 16.938], [0.283, 3.296, 19.506], [6.708, 4.989, 19.977], [4.345, 10.12, 23.133], [2.62, 7.398, 15.821], [6.877, 5.264, 14.765], [6.953, 10.481, 17.595], [0.706, 6.992, 15.253], [1.762, 1.37, 22.026], [9.599, 6.62, 23.13], [6.057, 2.905, 17.768], [5.643, 4.869, 23.502], [9.518, 1.8, 18.823], [4.346, 6.619, 23.132], [5.598, 3.119, 21.548], [9.719, 4.664, 16.846], [9.289, 7.782, 15.041], [9.408, 1.135, 16.343], [3.201, 8.37, 23.554], [6.963, 8.397, 19.907], [0.394, 1.371, 23.497], [6.864, 1.363, 19.824], [10.5, 5.181, 15.093], [9.413, 4.729, 18.973], [0.914, 6.782, 19.225], [2.873, 10.12, 21.742], [8.122, 10.121, 21.746], [5.642, 8.37, 23.507], [0.391, 1.174, 17.399], [9.349, 9.73, 19.649], [5.833, 7.94, 15.765], [6.107, 4.03, 16.027], [9.533, 7.476, 19.322], [5.817, 6.759, 18.326], [4.941, 4.551, 10.252], [3.773, 1.864, 16.061], [9.272, 9.754, 15.547], [4.416, 5.839, 14.231], [4.214, 9.164, 18.216], [8.152, 6.172, 17.122], [2.731, 4.307, 17.118], [5.355, 2.819, 15.094], [1.463, 4.916, 19.938]]}, "structure_after_r2SCAN": {"cell_angstrom": [10.5, 10.5, 29.0], "elements": "O O O Si O Si Si Si Si O O O Si O O Si O O Si O Si O O Si O Si O Si O Si O O O O O Si O O Si O Si O O O O O O Si O O O O O O O Si O Si Si Si Si O Si O O O O O Si O O O O Hf O Hf Hf O O O O O O O O O Hf Hf O O O Hf O Hf O O O O Hf O Hf O O O Hf O Hf Hf O O O O Hf Hf Hf O Hf Hf O Hf O O O Hf Hf Hf O O O Hf O Hf O O O O O O O O Hf O O O Ti Ag O Ti O O Ag Ag Ag Ag O O Ag O O", "tags": "101001111001011111000011000010001111110101010010000100011110101101010100221221221222211121211122222122112111212212211112111122121221112121111222111111111111111", "positions_angstrom": [[3.074, 5.368, 10.183], [8.64, 5.703, 7.722], [2.175, 9.767, 9.315], [5.654, 4.928, 6.912], [6.681, 10.021, 9.021], [5.932, 0.927, 9.279], [0.735, 4.176, 12.001], [2.032, 7.014, 12.283], [1.759, 4.893, 9.433], [6.353, 4.644, 8.358], [8.553, 8.902, 7.603], [1.297, 2.723, 12.446], [1.719, 0.686, 8.703], [8.086, 1.036, 12.158], [8.298, 6.236, 12.036], [9.112, 10.374, 11.621], [4.581, 0.665, 10.142], [0.119, 0.333, 12.019], [2.967, 1.622, 6.134], [2.766, 3.223, 5.823], [8.082, 9.222, 9.101], [2.188, 3.916, 8.192], [7.901, 7.831, 9.916], [1.375, 1.322, 11.635], [8.873, 7.211, 5.575], [7.969, 4.474, 8.569], [9.904, 9.843, 5.563], [2.728, 4.519, 6.776], [9.687, 4.158, 12.456], [0.227, 0.651, 6.104], [0.451, 7.987, 6.944], [4.494, 1.259, 5.64], [7.17, 3.629, 12.206], [9.066, 10.175, 9.997], [8.339, 4.509, 10.106], [2.718, 8.275, 9.593], [1.383, 1.56, 10.022], [6.198, 7.572, 11.888], [8.563, 2.838, 6.181], [2.813, 0.745, 12.102], [8.208, 5.837, 6.151], [6.75, 2.024, 10.175], [2.876, 1.287, 7.728], [5.435, 1.629, 12.405], [8.455, 3.114, 7.794], [5.592, 3.574, 6.047], [1.559, 5.466, 12.511], [9.53, 8.482, 6.39], [0.432, 0.506, 7.719], [6.58, 5.996, 6.104], [1.726, 0.815, 5.441], [1.779, 7.691, 10.809], [4.114, 5.325, 7.038], [0.811, 6.047, 8.73], [7.326, 1.817, 5.765], [7.766, 7.66, 11.526], [4.755, 9.61, 12.347], [4.368, 0.561, 11.766], [4.713, 8.13, 11.705], [1.43, 6.865, 7.478], [6.887, 2.079, 11.812], [1.761, 5.754, 6.327], [8.358, 4.654, 11.725], [0.692, 4.165, 10.394], [8.563, 4.352, 5.495], [3.702, 7.106, 12.488], [5.712, 1.647, 7.879], [4.244, 8.252, 10.162], [5.797, 2.002, 6.308], [8.54, 8.937, 12.217], [2.737, 7.598, 8.109], [9.898, 2.016, 5.8], [8.301, 4.137, 21.936], [9.775, 11.136, 23.32], [0.874, 4.252, 17.667], [9.777, 4.136, 23.32], [1.938, 9.386, 22.217], [4.217, 5.247, 19.582], [0.571, 5.884, 23.688], [3.051, 7.636, 21.932], [1.392, 7.894, 13.434], [5.772, 7.638, 21.738], [8.63, 2.387, 23.749], [3.379, 5.886, 23.746], [8.299, 7.639, 21.936], [2.467, 1.905, 17.335], [5.386, 3.702, 19.71], [2.676, 11.326, 19.127], [0.57, 9.386, 23.691], [0.718, 7.316, 17.462], [5.771, 11.136, 21.739], [6.043, 10.997, 19.356], [3.316, 7.664, 18.728], [4.83, 7.051, 19.892], [0.524, 4.135, 21.732], [5.819, 2.386, 23.695], [3.053, 4.136, 21.932], [8.63, 9.388, 23.749], [4.525, 4.135, 23.322], [2.012, 9.506, 20.085], [7.188, 2.387, 22.224], [3.378, 2.387, 23.746], [0.744, 11.038, 18.351], [4.877, 6.27, 16.616], [7.19, 5.887, 22.222], [8.289, 4.419, 16.684], [8.013, 7.48, 19.273], [8.003, 2.745, 17.925], [0.522, 11.135, 21.733], [4.45, 1.958, 19.576], [0.522, 7.636, 21.734], [8.631, 5.889, 23.748], [7.702, 7.955, 15.59], [7.186, 9.387, 22.226], [1.94, 5.884, 22.217], [1.763, 2.525, 20.003], [4.443, 8.401, 17.096], [0.44, 4.3, 19.706], [6.87, 5.997, 20.163], [4.522, 11.136, 23.323], [2.826, 8.398, 15.945], [7.098, 6.253, 14.938], [7.094, 11.486, 17.78], [0.928, 7.857, 15.402], [1.939, 2.386, 22.216], [9.775, 7.636, 23.32], [6.245, 3.909, 17.949], [5.82, 5.885, 23.693], [9.683, 2.797, 19.028], [4.523, 7.635, 23.323], [5.774, 4.135, 21.738], [9.886, 5.632, 17.047], [9.57, 8.744, 15.185], [9.585, 2.074, 16.572], [3.377, 9.386, 23.744], [7.146, 9.418, 20.096], [0.57, 2.387, 23.688], [7.049, 2.379, 20.011], [10.664, 6.064, 15.292], [9.55, 5.707, 19.173], [1.119, 7.786, 19.388], [3.05, 11.136, 21.933], [8.299, 11.137, 21.936], [5.818, 9.386, 23.698], [0.574, 2.161, 17.625], [9.532, 10.706, 19.841], [6.058, 8.895, 15.937], [6.331, 5.02, 16.203], [9.726, 8.454, 19.454], [5.993, 7.792, 18.525], [4.807, 4.162, 10.212], [3.979, 2.862, 16.272], [9.522, 10.683, 15.807], [4.335, 6.445, 14.503], [4.396, 10.175, 18.401], [8.328, 7.165, 17.284], [2.938, 5.283, 17.372], [5.54, 3.835, 15.257], [1.626, 5.927, 20.118]]}, "run_times": ["melt and quench of 2 cells with the learned potential PET-MAD, 64 runs (159 atoms): 2,038 to 5,096 s each on 4 vCPUs (AMD EPYC, Intel Xeon).", "r²SCAN relaxation, 122 runs (159 atoms): 91 to 1,051 s each on 16 vCPUs (AMD EPYC, Intel Xeon).", "HSE06 single point, 4 runs (159 atoms): 439 to 852 s each on 16 vCPUs (AMD EPYC, Intel Xeon)."]}